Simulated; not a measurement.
{"formula": "Mn3AgN", "space_group": "Pm-3m", "property": "surface energy and work function", "of": {"face": "(1 1 1)", "terminations": ["Mn3Ag, with N at 1.16 Å beneath it as cut", "N, with Mn3Ag at 1.16 Å beneath it as cut"]}, "method": {"name": "r²SCAN on a slab", "program": "dft", "known_error": "In our r²SCAN tests on four faces of Fe and Ni, work functions were 0.25 to 1.0 eV too low, and Fe's mean surface energy matched measurement; other magnets' are untested."}, "notes": ["The slab was started in the crystal's magnetic order, and no other was tried at the face.", "The surface stress is rough: in our test on one face of a metal, it went from 0.8 to 1.9 N/m with the mesh and the thickness.", "The moments are sizes, for each element's outermost atoms, however deep those lie. Each is within a sphere whose radius is about 0.4 of its atom's shortest bond, so a change in that bond at the face changes the value by that alone.", "The cut breaks 21.4 Mn–Ag (2.85 Å), 21.4 Mn–Mn (2.85 Å) and 10.7 Mn–N (2.01 Å) bonds per nm², for the two new faces together.", "The slab's two sides differ, so its energy and stress are their means, and any pair of numbers is in the order of the terminations.", "The slab is bare and stoichiometric. A learned potential (PET-OMat) chose its cut and starting positions, from which r²SCAN relaxed it, with its middle held. A reconstruction may have been missed, and no other thickness was tried.", "The remaining notes are on the crystal's structure and ground state.", "r²SCAN can give a metal moments that are too large, or that the real one lacks, and can choose the wrong order.", "r²SCAN's large moments on Mn made several metals' volumes over 5% too large in our tests."], "values": {"mean_surface_energy_J_per_m2": 1.8, "work_function_eV": [4.38, 4.72], "mean_tensile_surface_stress_averaged_over_directions_N_per_m": -0.2, "outer_atoms_move_out_from_slab_middle_A": [{"Mn": -0.02, "Ag": -0.06}, {"N": -0.24}], "moment_within_spheres_of_topmost_atoms_μB": [{"Mn": 3.56}, {"Mn": 3.12}], "their_moment_within_spheres_in_the_crystal_μB": [{"Mn": 3.3}, {"Mn": 3.3}]}, "structure": {"cell": {"a": 4.024}, "sites": [["Mn", "3c", 0, 0.5, 0.5], ["Ag", "1a", 0, 0, 0], ["N", "1b", 0.5, 0.5, 0.5]], "relaxed_in": "r²SCAN", "starting_structure": "a measured one from the Crystallography Open Database", "slab": {"atoms": 25, "thickness_A": 11.6, "surface_cell": {"a": 5.69, "b": 5.69, "gamma": 60.0}}}, "ground_state": {"method": "r²SCAN", "program": "dft", "energy_above_hull_meV_per_atom": 0, "magnetic_order": "ferromagnetic"}, "notes_on_the_results": {"notes": ["Another cut of this face gives 1.78 J/m²."]}, "run_times": {"this_property": ["The learned potential PET-OMat, first guess at the structure, which DFT may not use (5 atoms): 6 s on 4 vCPUs (Intel Xeon).", "The learned potential PET-OMat, screening and relaxations of candidate slabs, 3 runs (at most 96 atoms): from 22 s (1 face) to 1.9 min (7 faces) on 16 vCPUs, summing to 2.7 min.", "r²SCAN relaxation in a fixed cell, 5 runs (spin-polarised, cell with vacuum): from 37 s (15 atoms, 81 k-points, 5 steps) to 2.6 min (40 atoms, 36 k-points, 5 steps) on 16 vCPUs (Intel Xeon), summing to 8.0 min.", "r²SCAN single point, 7 runs (spin-polarised): from 27 s (15 atoms, 196 k-points, cell with vacuum) to 3.6 min (50 atoms, 60 k-points, cell with vacuum) on 16 vCPUs, summing to 11 min.", "r²SCAN single point, 3 runs (5 atoms, spin-polarised): from 57 s (3,332 k-points) to 90 s (3,220 k-points) on 4 vCPUs (Intel Xeon), summing to 3.8 min.", "Together these used 6.1 vCPU-hours.", "These runs were for 5 cuts of its faces together."]}}